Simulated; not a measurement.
{"formula": "K4RuH6", "space_group": "R-3c", "property": "electric field gradients and quadrupole couplings", "method": {"name": "r²SCAN", "program": "dft", "known_error": "In our tests on 74 crystals, 83 quadrupole couplings of various elements lay typically 10% from the measured ones, and within 25% four times in five, though small ones can be far off."}, "notes": ["The gradients are for atoms at rest. Vzz is the tensor's principal value of largest size. A coupling is the size of eQVzz/h, for the isotope's tabulated quadrupole moment Q (Stone, IAEA, INDC(NDS)-0833, 2021). A site's number counts its element's sites in the structure's order.", "Our tests had no ²H.", "The remaining notes are on the crystal's structure and ground state.", "The gap in r²SCAN is typically 20 to 30% too narrow, by our tests."], "structure": {"cell": {"a": 10.131, "c": 12.896}, "sites": [["K", "6a", 0, 0, 0.25], ["K", "18e", 0.3711, 0, 0.25], ["Ru", "6b", 0, 0, 0], ["H", "36f", 0.0191, 0.1514, 0.4216]], "relaxed_in": "r²SCAN", "starting_structure": "a calculated one from the Alexandria database"}, "values": {"sites": {"K1": {"Vzz_1e21_V_per_m2": -9.35, "asymmetry": 0.0, "Vzz_axis": "along c", "isotope": "39K", "quadrupole_coupling_size_MHz": 13.6, "highest_NQR_line_MHz": 6.82}, "K2": {"Vzz_1e21_V_per_m2": -5.63, "asymmetry": 0.19, "Vzz_axis": "at 33° to the line to its nearest atom, an H", "isotope": "39K", "quadrupole_coupling_size_MHz": 8.21, "highest_NQR_line_MHz": 4.13}, "Ru": {"Vzz_1e21_V_per_m2": 0.083, "asymmetry": 0.0, "isotope": "101Ru", "quadrupole_coupling_size_MHz": 0.924, "highest_NQR_line_MHz": 0.277}, "H": {"Vzz_1e21_V_per_m2": 0.77, "asymmetry": 0.07, "isotope": "2H", "quadrupole_coupling_size_MHz": 0.053, "highest_NQR_line_MHz": 0.041}}}, "ground_state": {"method": "r²SCAN", "program": "dft", "energy_above_hull_meV_per_atom": 17, "magnetic_order": "none"}, "run_times": {"this_property": ["r²SCAN single point with electric field gradients (22 atoms, 108 k-points): 16 s on 4 vCPUs (Intel Xeon)."]}}